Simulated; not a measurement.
{"formula": "Mg3P2", "space_group": "Ia-3", "property": "doping limits", "method": {"name": "r²SCAN supercells of the charged native defects, at one k-point, corrected for their size, and set against HSE06's band edges", "program": "VASP 6.6.1, with our DFT code for the band edges and the permittivity, and pydefect 0.10.1 for the correction", "known_error": "Where two crystals' limits differed by 0.75 eV or more, the one with the lower value had reached the higher measured carrier density in 26 of 26 p-type pairs, mostly against three oxides, and 36 of 47 n-type ones, and in wide gaps the limits can be too hopeful by 0.7 eV or more."}, "notes": ["The limits are from vacancies of Mg and P; interstitial Mg and P; the antisites P on Mg and Mg on P. Net charges are in brackets, with any spin. With its electrons paired, each is taken at its usual charges, or, if it has none, at growing charges of both signs, up to one that is too great for it, and beyond 4 only as far as its ions' full charges lead. Unpaired electrons are tried where one of those states has a level for them. A listed state needn't be the defect's stable one anywhere in the gap, and at a high charge may include carriers that the host traps beside it. The supercell has 80 atoms, and its images lie 12.0 Å apart. There, at one mean-value k-point, away from Γ, VASP relaxed 72 defect structures with PBEsol, and then, with r²SCAN, each defect's best at each charge that it held. A relaxation stops, often at its first step in the second functional, once it is predicted to gain under 4 meV more in the first or 8 meV in the second, and that gain is counted. One that runs out of steps may have up to 50 meV left. The size correction (after Kumagai and Oba) uses a static permittivity of 11.0.", "A limit is the Fermi level at which the first of these native defects costs nothing, and says nothing of whether a dopant dissolves or is shallow.", "The remaining notes are on the crystal's structure and ground state.", "The gap in r²SCAN is typically 20 to 30% too narrow, by our tests."], "structure": {"cell": {"a": 12.011}, "sites": [["Mg", "48e", 0.1038, 0.1362, 0.6299], ["P", "8a", 0, 0, 0], ["P", "24d", 0.2737, 0, 0.25]], "relaxed_in": "r²SCAN", "starting_structure": "a measured one from the Crystallography Open Database"}, "values": {"host_band_gap_eV": 2.24, "p_type_limit_above_valence_band_eV": 0.79, "n_type_limit_below_conduction_band_eV": -0.73, "growth_for_these_limits": "the best for each doping"}, "ground_state": {"method": "r²SCAN", "program": "our DFT code", "energy_above_hull_meV_per_atom": 0, "magnetic_order": "none"}, "notes_on_the_results": {"notes": ["Aligned by the mean electrostatic potential, HSE06's valence-band top lies 0.31 eV below r²SCAN's, and its conduction-band bottom 0.03 eV below r²SCAN's, whose gap is 1.97 eV with the supercell's settings. The chemical potentials are bounded by the crystal's competing phases, calculated in our DFT code with r²SCAN at 0 K. Any lower form of its own formula is ignored.", "p-type limit: 0.79 eV, counted from the valence-band top into the gap. With the Fermi level there, interstitial Mg (2+) costs nothing. This is in the growth that favours p-type doping most, with chemical potentials, counted from the elements at 0 K, of −1.25 eV for Mg and −0.19 eV for P, in equilibrium with solid MgP₄ from the Materials Project.", "In that growth, with the Fermi level at the valence-band top, the formation energies, in the order in which the donors would pin it, are −1.59 eV for interstitial Mg (2+), −0.49 eV for interstitial P (3+), −0.42 eV for P on Mg (3+), 0.39 eV for interstitial P (2+, spin 1/2), 0.44 eV for P on Mg (2+, spin 1/2), 0.68 eV for the P vacancy (3+), 0.98 eV for Mg on P (4+, spin 1/2), 1.30 eV for Mg on P (5+), 1.05 eV for Mg on P (3+), 1.14 eV for the P vacancy (2+, spin 1/2), 2.34 eV for Mg on P (2+, spin 1/2), 1.23 eV for interstitial P (+), 1.30 eV for P on Mg (+), 1.89 eV for the P vacancy (+) and 4.06 eV for Mg on P (+). Where a defect costs more at a greater charge, by these energies it never takes that charge with the Fermi level in the gap. Interstitial Mg (2+) has 4 P at 2.59 Å and 6 Mg at 3.01 to 3.05 Å.", "n-type limit: −0.73 eV, counted from the conduction-band bottom into the gap, and so inside the band. Only with the Fermi level there would the Mg vacancy (2−) cost nothing. This is in the growth that favours n-type doping most, with chemical potentials, counted from the elements at 0 K, of 0.00 eV for Mg and −2.06 eV for P, in equilibrium with elemental Mg.", "In that growth, with the Fermi level at the conduction-band bottom, the formation energies, in the order in which the acceptors would pin it, are 1.47 eV for the Mg vacancy (2−), 4.20 eV for the P vacancy (3−), 4.57 eV for interstitial P (3−), 4.64 eV for Mg on P (3−), 3.23 eV for the P vacancy (2−, spin 1/2), 3.97 eV for Mg on P (2−, spin 1/2), 2.43 eV for the P vacancy (−), 2.88 eV for interstitial P (−), 3.07 eV for the Mg vacancy (−, spin 1/2) and 3.83 eV for Mg on P (−). Where a defect costs more at a greater charge, by these energies it never takes that charge with the Fermi level in the gap. Around the Mg vacancy (2−), its 4 nearest P (at first 2.53 to 2.63 Å away) move about 0.1 Å outwards.", "Interstitial P (2−) is left out, since it doesn't hold that charge here, and gives electrons to the conduction band or to distant atoms. A hole or an electron in a wide orbital that is made of a band's own states is taken to move with that band's edge from r²SCAN to HSE06. The formation energies above include that change, which is 0.31 eV for the Mg vacancy (−, spin 1/2). Far inside a band, a charge state that wasn't calculated can form first. So may one that the defect doesn't hold at the band's edge. Such a limit can therefore be too hopeful, by up to about 1 eV."]}, "run_times": {"this_property": ["Our DFT code, r²SCAN single point (40 atoms, 3×3×3 k-mesh): 14 s on 4 vCPUs (AMD EPYC).", "Our DFT code, HSE06 single point (40 atoms, 3×3×3 k-mesh): 93 s on 32 vCPUs (AMD EPYC).", "Our DFT code, r²SCAN single point with band energies (40 atoms, 3×3×3 k-mesh, bands at 4 k-points): 8 s on 16 vCPUs (AMD EPYC).", "Our DFT code, r²SCAN DFPT Γ-point phonons, permittivity and Born charges with their ground state (40 atoms, 3×3×3 k-mesh, further k-points of its own for the field's response): 2.4 min on 16 vCPUs (AMD EPYC).", "pydefect, finite-size charge corrections, 97 runs: 2 to 4 s each on 4 vCPUs, summing to 4.3 min.", "Its runs, timed or not, include those on the perfect crystal, and any on an element, but not those behind its hull of competing phases."]}}